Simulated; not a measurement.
{"formula": "PdTeCl2", "space_group": "P-1", "property": "relaxed structure and formation energy", "method": {"name": "r²SCAN+rVV10", "program": "dft", "known_error": "On layered crystals in our tests, it missed measured formation enthalpies by 0.08 eV per atom and volumes by 1.9% on average. Its competing phases and elements may have used any of our builds. Put on one zero, their energies agreed within 0.13 meV per atom in nine of ten, but about one magnetic run in fifty ended in another state."}, "notes": ["The values with spin–orbit coupling rest on a further run, with no atom moved. All the others leave it out.", "The hull is built from a list of measured and predicted phases of these elements, in the same method. Most of those were relaxed by a learned potential and then loosely by DFT, which in a few left the potential's cell as it was.", "In our tests the cohesive energies of 22 transition metals missed by 0.4 eV per atom on average, and a compound carries its elements' errors in proportion.", "A label such as Cl1 counts that element's sites, in the structure's order.", "In our tests on compounds of Rh, Ir, Pd, Pt or Au with oxygen or a halogen, the gap in r²SCAN+rVV10 was typically 30 to 50% narrower than HSE06's, which may itself be too wide."], "caution": "Some of these results are doubtful; see the notes after them.", "values": {"formation_energy_eV_per_atom": -0.659, "energy_above_hull_meV_per_atom": 4, "cohesive_energy_eV_per_atom": 3.05, "band_gap_eV": 1.17, "gap_is_direct": false, "least_direct_gap_eV": 1.24, "density_g_per_cm3": 5.22, "volume_Å3_per_atom": 24.24, "magnetic_order": "none", "formation_energy_with_spin_orbit_eV_per_atom": -0.654, "band_gap_with_spin_orbit_eV": 1.15, "least_direct_gap_with_spin_orbit_eV": 1.22, "dimensions_of_bonding": 2, "is_polar": false, "nearest_neighbours_Å": {"Pd–Cl": 2.45, "Te–Cl": 2.46}, "neighbours": {"Pd": "3 Cl (2 at 2.45 and 1 at 2.98 Å) and 3 Te (1 at 2.56, 1 at 2.58 and 1 at 2.86 Å)", "Te": "1 Cl at 2.46 Å and 3 Pd (1 at 2.56, 1 at 2.58 and 1 at 2.86 Å)", "Cl1": "3 Pd (2 at 2.45 and 1 at 2.98 Å, the nearest two 94° apart)", "Cl2": "1 Te at 2.46 Å"}, "shortest_distances_of_other_pairs_Å": {"Pd–Pd": 3.58}, "lowest_mixture_of_other_formulas": [{"formula": "Pd4Te3Cl4", "space_group": "P-1", "share_of_atoms": 0.688, "formation_energy_eV_per_atom": -0.599, "structure_is_by_analogy": true}, {"formula": "TeCl4", "space_group": "C2/c", "share_of_atoms": 0.312, "formation_energy_eV_per_atom": -0.803, "structure_is_from": "the Materials Project"}], "energy_above_that_mixture_meV_per_atom": 4}, "structure": {"cell": {"a": 3.99, "b": 6.665, "c": 7.781, "alpha": 70.73, "beta": 84.05, "gamma": 85.05}, "sites": [["Pd", "2i", 0.23, 0.2607, 0.4913], ["Te", "2i", 0.3202, 0.9922, 0.3168], ["Cl", "2i", 0.1799, 0.482, 0.69], ["Cl", "2i", 0.3085, 0.7907, 0.9375]], "relaxed_in": "r²SCAN+rVV10", "before_relaxation": {"source": "a calculated one, made by putting other elements into a structure from the Materials Project or the Crystallography Open Database and relaxing it with the learned potential PET-OMat", "space_group": "P-1", "cell": {"a": 4.195, "b": 6.758, "c": 8.53, "alpha": 71.47, "beta": 82.37, "gamma": 82.41}, "sites": [["Pd", "2i", 0.2211, 0.2559, 0.4979], ["Te", "2i", 0.3378, 0.9922, 0.3317], ["Cl", "2i", 0.1457, 0.4809, 0.6774], ["Cl", "2i", 0.3215, 0.8051, 0.9041]]}}, "notes_on_the_results": {"notes": ["DFT reaches this structure both by itself and after a learned potential has taken the relaxation's first steps. No distortion of lower symmetry was looked for, except any that an order of spins or orbitals brings, so the crystal may be unstable against one.", "Through its 3 Cl, Pd shares edges with 2 Pd, and corners with 2 Pd (Pd–Cl–Pd 94°). That count leaves out Te.", "The strongest bonds, judged by their lengths, form layers, and the shortest contact between those is Cl–Cl at 3.39 Å.", "The formation energy is relative to fcc Pd (ferromagnetic in r²SCAN+rVV10, unlike the real metal; the moments lower that metal by about 10 meV per Pd atom), trigonal Te and Cl₂ molecules.", "Learned potentials relaxed some other structures of this formula and put them higher, and DFT didn't calculate them, so one may still be lower.", "No moments survive from a start with parallel spins.", "The band gap is indirect, from a point near k = (0.07, 0.07, 0.22) to a point near k = (0.19, −0.27, 0.22). The least direct gap lies at a point near k = (0.18, −0.27, 0.18). Here k is in the reciprocal axes of the conventional cell."]}, "run_times": {"relaxation_and_ground_state": ["r²SCAN+rVV10 single point, 3 runs (8 atoms): from 7 s (36 k-points) to 18 s (48 k-points, spin-polarised) on 4 vCPUs, summing to 39 s.", "r²SCAN+rVV10 relaxation (8 atoms, 54 k-points, 11 steps): 5 s on one H100 GPU.", "r²SCAN+rVV10 relaxation, 3 runs (8 atoms): from 11 s (36 k-points, 6 steps) to 63 s (200 k-points, 5 steps) on 4 vCPUs (Intel Xeon 6975P-C), summing to 90 s.", "r²SCAN+rVV10 single point with band energies, 2 runs (8 atoms, 54 k-points): 9 s (bands at 15 k-points) and 29 s (bands at 198 k-points) on 4 vCPUs.", "r²SCAN+rVV10 single point with band energies (8 atoms, 54 k-points, bands at 47 k-points): 7 s on 16 vCPUs (Intel Xeon).", "r²SCAN+rVV10+SOC single point with band energies (8 atoms, 36 k-points, bands at 16 k-points): 35 s on 4 vCPUs (Intel Xeon Platinum 8488C).", "Together these used 15 vCPU-minutes and 5 s of an H100."]}}